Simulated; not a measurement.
{"formula": "Ba3MgZn", "space_group": "Cmcm", "property": "electric field gradients and quadrupole couplings", "method": {"name": "r²SCAN", "program": "dft", "known_error": "In our tests on 74 crystals, 83 quadrupole couplings of various elements lay typically 10% from the measured ones, and within 25% four times in five, though small ones can be far off."}, "notes": ["The gradients are for atoms at rest. Vzz is the tensor's principal value of largest size. A coupling is the size of eQVzz/h, for the isotope's tabulated quadrupole moment Q (Stone, IAEA, INDC(NDS)-0833, 2021). A site's number counts its element's sites in the structure's order."], "caution": "Some of these results are doubtful; see the notes after them.", "structure": {"cell": {"a": 6.035, "b": 23.882, "c": 6.033}, "sites": [["Ba", "4c", 0, 0.0763, 0.25], ["Ba", "4c", 0, 0.2499, 0.25], ["Ba", "4c", 0, 0.4229, 0.25], ["Mg", "4c", 0, 0.8398, 0.25], ["Zn", "4c", 0, 0.6581, 0.25]], "relaxed_in": "r²SCAN", "starting_structure": "a calculated one from the Alexandria database"}, "values": {"sites": {"Ba1": {"Vzz_1e21_V_per_m2": 0.58, "asymmetry": 0.51, "isotope": "137Ba", "quadrupole_coupling_size_MHz": 3.33, "highest_NQR_line_MHz": 1.74}, "Ba2": {"Vzz_1e21_V_per_m2": 1.49, "asymmetry": 0.03, "isotope": "137Ba", "quadrupole_coupling_size_MHz": 8.52, "highest_NQR_line_MHz": 4.26}, "Ba3": {"Vzz_1e21_V_per_m2": -0.65, "asymmetry": 0.32, "isotope": "137Ba", "quadrupole_coupling_size_MHz": 3.7, "highest_NQR_line_MHz": 1.88}, "Mg": {"Vzz_1e21_V_per_m2": 0.11, "asymmetry": 0.09, "isotope": "25Mg", "quadrupole_coupling_size_MHz": 0.512, "highest_NQR_line_MHz": 0.153}, "Zn": {"Vzz_1e21_V_per_m2": 0.73, "asymmetry": 0.13, "Vzz_axis": "along b", "isotope": "67Zn", "quadrupole_coupling_size_MHz": 2.17, "highest_NQR_line_MHz": 0.647}}}, "ground_state": {"method": "r²SCAN", "program": "dft", "energy_above_hull_meV_per_atom": 52, "magnetic_order": "none"}, "notes_on_the_results": {"notes": ["At Ba1, Ba2, Ba3 and Mg, a coarser mesh of k-points may change the gradient by up to a quarter, or by 0.04 × 10²¹ V/m² where it is small."]}, "run_times": {"this_property": ["r²SCAN single point with electric field gradients, 2 runs (10 atoms): 18 s (448 k-points) and 32 s (1,008 k-points) on 16 vCPUs (AMD EPYC)."]}}